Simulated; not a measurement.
{"formula": "La2Zr2O7", "space_group": "Cmc2_1", "property": "band gap", "method": {"name": "HSE06, without phonons or spin–orbit coupling, but for the values that name the coupling", "program": "dft"}, "values": {"band_gap_eV": 5.34, "gap_type": "direct", "valence_top_at": "Γ", "conduction_bottom_at": "Γ", "least_direct_gap_eV": 5.34, "band_gap_with_spin_orbit_eV": 5.32}, "structure": {"cell": {"a": 4.087, "b": 27.558, "c": 5.79}, "sites": [["La", "4a", 0, 0.0566, 0], ["La", "4a", 0, 0.2161, 0.4416], ["Zr", "4a", 0, 0.3423, 0.4534], ["Zr", "4a", 0, 0.4461, 0.9679], ["O", "4a", 0, 0.0415, 0.4389], ["O", "4a", 0, 0.1483, 0.9399], ["O", "4a", 0, 0.2849, 0.6849], ["O", "4a", 0, 0.2898, 0.195], ["O", "4a", 0, 0.3901, 0.7405], ["O", "4a", 0, 0.4114, 0.2746], ["O", "4a", 0, 0.4861, 0.6374]], "relaxed_in": "r²SCAN", "starting_structure": "a guess, made by putting other elements into another crystal's structure, and relaxing or resizing it with learned potentials"}, "ground_state": {"method": "r²SCAN", "program": "dft", "energy_above_hull_meV_per_atom": 70, "band_gap_eV": 4.26, "magnetic_order": "none"}, "notes_on_the_results": {"notes": ["The gap with spin–orbit coupling is HSE06's, less the 0.02 eV that the coupling takes from the gap in r²SCAN on this structure.", "The remaining notes are on the crystal's structure and ground state.", "The crystal lies 70 meV per atom above another structure of this formula, a measured one (COD 2002248) in space group Fd-3m."], "on_the_method": {"known_error": "In our tests on crystals other than halides to which it gave 4 to 6 eV, HSE06 missed 14 measured band gaps by 0.4 eV on average, nearly always too narrow, and 28 edges of absorption by as much, either way."}}, "run_times": {"this_property": ["HSE06 single point with band energies (22 atoms, 36 k-points, bands at 3 k-points): 35 s on 16 vCPUs (AMD EPYC).", "r²SCAN+SOC single point with band energies (22 atoms, 40 k-points, with a search for the band edges over many further k-points): 81 s on 16 vCPUs (AMD EPYC).", "Together these used 31 vCPU-minutes.", "Of these, the runs added for a study of the band edges with spin–orbit coupling (methods run: r²SCAN+SOC) used 22 vCPU-minutes.", "A calculation may also rest on runs that weren't added for it."]}}